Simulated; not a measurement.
{"formula": "Cs2YCd3F12", "space_group": "R-3m", "property": "electric field gradients and quadrupole couplings", "method": {"name": "r²SCAN", "program": "dft", "known_error": "In our tests on 74 crystals, 83 quadrupole couplings of various elements lay typically 10% from the measured ones, and within 25% four times in five, though small ones can be far off."}, "notes": ["The gradients are for atoms at rest. Vzz is the tensor's principal value of largest size. A coupling is the size of eQVzz/h, for the isotope's tabulated quadrupole moment Q (Stone, IAEA, INDC(NDS)-0833, 2021). A site's number counts its element's sites in the structure's order."], "caution": "Some of these results are doubtful; see the notes after them.", "structure": {"cell": {"a": 7.904, "c": 20.096}, "sites": [["Cs", "6c", 0, 0, 0.3886], ["Y", "3a", 0, 0, 0], ["Cd", "9d", 0.5, 0, 0.5], ["F", "18h", 0.1333, 0.8667, 0.9416], ["F", "18h", 0.1358, 0.8642, 0.1871]], "relaxed_in": "r²SCAN", "starting_structure": "a calculated one from the Alexandria database"}, "values": {"sites": {"Cs": {"Vzz_1e21_V_per_m2": 0.54, "asymmetry": 0.0, "Vzz_axis": "along c", "isotope": "133Cs", "quadrupole_coupling_size_MHz": 0.045, "highest_NQR_line_MHz": 0.01}, "Y": {"Vzz_1e21_V_per_m2": 4.42, "asymmetry": 0.0}, "Cd": {"Vzz_1e21_V_per_m2": 4.36, "asymmetry": 0.3}, "F1": {"Vzz_1e21_V_per_m2": 4.04, "asymmetry": 0.36}, "F2": {"Vzz_1e21_V_per_m2": 13.1, "asymmetry": 0.3}}}, "ground_state": {"method": "r²SCAN", "program": "dft", "energy_above_hull_meV_per_atom": 76, "magnetic_order": "none"}, "notes_on_the_results": {"notes": ["At Y, Cd, F1 and F2, a coarser mesh of k-points may change the gradient by up to a quarter, or by 0.04 × 10²¹ V/m² where it is small.", "The remaining notes are on the crystal's structure and ground state.", "The ground state's Fermi level lies about 0.4 eV below a gap of about 4.9 eV, with 1 hole between them for every 18 atoms.", "By the formula's charges, its anions' p bands have holes, which r²SCAN tends to spread too far. A real crystal would probably trap those, on single anions or between two, and so have a gap."]}, "run_times": {"this_property": ["r²SCAN single point with electric field gradients, 2 runs (18 atoms): 14 s (320 k-points) and 19 s (8×8×8 k-mesh) on 16 vCPUs (Intel Xeon)."]}}